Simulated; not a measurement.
{"formula": "CaY5", "space_group": "Amm2", "property": "magnetic moments under pressure", "method": {"name": "r²SCAN, from cells of slightly less and more volume with the shape and atoms relaxed, at 0 K", "program": "dft", "known_error": "In our tests of r²SCAN on three strongly magnetic metals, the net moment's fall with pressure was within 12% of the measured one in two of them, but three times too small in YFe₂, and in 29 crystals whose d ln m/d ln V was 1 or more, another meta-GGA found no magnetic order in half, and typically differed by a factor of two in the rest."}, "notes": ["The remaining notes are on the crystal's structure and ground state.", "r²SCAN can give a metal moments that are too large, or that the real one lacks, and can choose the wrong order."], "caution": "The crystal's structure or ground state is in some doubt; see the notes after the results.", "values": {"log_moment_slope_with_log_volume": 0.32, "hydrostatic_bulk_modulus_GPa": 36.3}, "structure": {"cell": {"a": 5.916, "b": 3.658, "c": 19.131}, "sites": [["Ca", "2a", 0, 0, 0], ["Y", "2a", 0, 0, 0.3308], ["Y", "2a", 0, 0, 0.6684], ["Y", "2b", 0.5, 0, 0.112], ["Y", "2b", 0.5, 0, 0.4411], ["Y", "2b", 0.5, 0, 0.7769]], "relaxed_in": "r²SCAN", "starting_structure": "a calculated one from the Alexandria database"}, "ground_state": {"method": "r²SCAN", "program": "dft", "energy_above_hull_meV_per_atom": 44, "magnetic_order": "antiferromagnetic", "kind_of_order_is_decided_in_this_method": false}, "notes_on_the_results": {"notes": ["With 2% less and more volume (steps of 0.02 in ln V), and the shape and atoms relaxed, in the same magnetic order, the pressure changes by +0.75 and −0.70 GPa, which is a bulk modulus of 36.3 GPa. Each 1% of volume changes a by 0.40%, b by 0.30% and c by 0.30%.", "The integral of the spin density's size, which is 0.67 μB per atom, changes by −0.65% when squeezed and by +0.63% when stretched, so d ln m/d ln V is 0.32.", "The remaining notes are on the crystal's structure and ground state.", "The magnetic order is undecided, since the lowest states are too close to rank with confidence.", "In its magnetic order, a distortion shifts atoms by up to 0.02 Å, which is averaged out in the structure that is given."]}, "run_times": {"this_property": ["r²SCAN relaxation in a fixed cell, 7 runs (12 atoms, 240 k-points, spin-polarised): from 1.9 min (1 step) to 5.5 min (4 steps) on 16 vCPUs (Intel Xeon), summing to 23 min."]}}